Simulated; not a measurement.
{"formula": "BaCa2Si3O9", "space_group": "P-1", "property": "point defect", "of": {"defect": "interstitial H"}, "method": {"name": "HSE06 supercell at one k-point, with the atoms held where r²SCAN left them after a search in PBEsol, and corrected for its size", "program": "VASP 6.6.1, with our DFT code for the band gap and the permittivities, and pydefect 0.10.1 for the correction", "known_error": "Hydrogen's levels were 0.09 eV from measured ones on average in eight semiconductors, though in wide gaps it came out deep where a shallow state is also seen."}, "notes": ["Charges from +1 to −1 were calculated, in a supercell of 90 atoms whose images lie 10.5 Å apart. There, at one mean-value k-point, away from Γ, VASP relaxed eleven defect structures with PBEsol, and then, with r²SCAN, the best at each charge that the defect held. A relaxation stops, often at its first step in the second functional, once it is predicted to gain under 4 meV more in the first or 8 meV in the second, and that gain is counted. One that runs out of steps may have up to 50 meV left. The size correction (after Kumagai and Oba) uses a static permittivity of 8.8 to 12.1 by axis.", "Only its likeliest places were calculated, so a lower one may have been missed. Only the nearest neighbours are listed, so longer bonds may be left out.", "The remaining notes are on the crystal's structure and ground state.", "The gap in r²SCAN is typically 20 to 30% too narrow, by our tests."], "caution": "Some of these results are doubtful; see the notes after them.", "values": {"host_band_gap_eV": 6.51, "stable_charges": [1, -1], "transition_levels": [{"charges": "+1/-1", "above_valence_band_eV": 4.26, "below_conduction_band_eV": 2.25}]}, "structure": {"cell": {"a": 6.693, "b": 6.759, "c": 9.622, "alpha": 88.28, "beta": 69.79, "gamma": 77.73}, "sites": [["Ba", "2i", 0.1691, 0.4515, 0.1514], ["Ca", "2i", 0.2261, 0.9379, 0.8277], ["Ca", "2i", 0.2749, 0.2208, 0.4891], ["Si", "2i", 0.2306, 0.7351, 0.4809], ["Si", "2i", 0.2917, 0.9413, 0.1951], ["Si", "2i", 0.3766, 0.4036, 0.7764], ["O", "2i", 0.0385, 0.6407, 0.5866], ["O", "2i", 0.138, 0.8618, 0.3548], ["O", "2i", 0.1534, 0.0087, 0.0892], ["O", "2i", 0.2275, 0.601, 0.8755], ["O", "2i", 0.2337, 0.2669, 0.7366], ["O", "2i", 0.337, 0.8729, 0.5557], ["O", "2i", 0.4001, 0.1134, 0.2328], ["O", "2i", 0.4252, 0.5454, 0.3722], ["O", "2i", 0.4826, 0.7298, 0.1242]], "relaxed_in": "r²SCAN", "starting_structure": "a measured one from the Crystallography Open Database"}, "ground_state": {"method": "r²SCAN", "program": "our DFT code", "energy_above_hull_meV_per_atom": 0, "magnetic_order": "none"}, "notes_on_the_results": {"notes": ["VASP then ran HSE06 on three of the defect's structures and on the perfect cell, with the atoms held. Those are the states that were stable in r²SCAN or might become so, and the hybrid hasn't tested any other charge. The valence-band top is the perfect cell's highest level, moved by r²SCAN's step from its k-point to the true top, and the gap of 6.5 eV is HSE06's by our DFT code.", "As the Fermi level rises through the gap, the defect's charge goes from +1 to −1. (+1/−1) lies 4.26 eV above the valence-band top and 2.25 eV below the conduction-band bottom. It takes more than one electron at once (negative U), and there the charge 0 lies 1.26 eV higher.", "Counting from the valence-band top, the study from r²SCAN's energies, in the same gap, has (+1/−1) at 4.18 eV.", "At a charge of +1, it has 1 O at 1.02 Å. At a charge of −1, it has 2 Si at 1.60 to 1.86 Å.", "HSE06 often makes so wide a gap too narrow, by a few tenths of an eV or, in the widest, by over 2 eV, so levels may lie further from one edge or both than is given, and one just inside the true gap may be missed."]}, "run_times": {"this_property": ["Our DFT code, r²SCAN single point (30 atoms, 24 k-points): 13 s on 4 vCPUs (AMD EPYC).", "Our DFT code, HSE06 single point with band energies (30 atoms, 18 k-points, bands at 3 k-points): 3.0 min on 16 vCPUs (AMD EPYC).", "Our DFT code, r²SCAN single point with band energies (30 atoms, 60 k-points, bands at 4 k-points): 13 s on 16 vCPUs (AMD EPYC).", "Our DFT code, r²SCAN DFPT Γ-point phonons, permittivity and Born charges with their ground state (30 atoms, 24 k-points, further k-points of its own for the field's response): 80 s on 16 vCPUs (AMD EPYC).", "pydefect, finite-size charge corrections, 13 runs: 2 to 3 s each on 4 vCPUs (AMD EPYC), summing to 28 s.", "Its runs, timed or not, include those on the perfect crystal, and the semilocal search for the defect's structures."]}}